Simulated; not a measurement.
{"formula": "C14H14N4O6", "space_group": "P-1", "property": "effective masses", "method": {"name": "r²SCAN+rVV10 without spin–orbit coupling or phonons, as the bare bands' conductivity masses, averaged over each edge's carriers at 300 K", "program": "The DFT code and BoltzTraP2 26.3.1"}, "notes": ["A carrier's mass is the harmonic mean over directions.", "The distance to the next band is the least at one k-point, among the states within 0.1 eV of the edge.", "A density-of-states mass gives the effective density of states at 300 K, and can lie under the conductivity mass where a band isn't parabolic.", "Values are capped at 50 mₑ. A heavier mass is only rough, and the interpolation's noise can make it far too light.", "Coordinates of k are in the reciprocal axes of the conventional cell.", "The remaining notes are on the crystal's structure and ground state.", "In a crystal of molecules, the gap in r²SCAN+rVV10 was typically 35 to 45% narrower than by G₀W₀ in our tests."], "values": {"electron_mass_mₑ": 4.6, "electron_masses_by_direction_mₑ": {"at 20° from [1−10]": 2.6, "at 18° from [110]": 3.9, "normal to the ab plane": "over 50"}, "electron_density_of_states_mass_mₑ": 4.6, "effective_density_of_conduction_states_at_300_K_per_cm3": 2.5e+20, "conduction_bottom_at": "zone-boundary point k = (0.5, 0.5, 0.5)", "distance_to_the_next_conduction_band_eV": 0.1, "hole_mass_mₑ": "over 50", "hole_masses_by_direction_mₑ": {"normal to the bc plane": 42, "along b": "over 50", "normal to the ab plane": "over 50"}, "hole_density_of_states_mass_mₑ": 20, "effective_density_of_valence_states_at_300_K_per_cm3": 2.2e+21, "valence_top_at": "zone-boundary point k = (0, 0.5, 0.5)", "distance_to_the_next_valence_band_eV": 0.38}, "structure": {"cell": {"a": 3.597, "b": 7.402, "c": 12.347, "alpha": 86.08, "beta": 88.9, "gamma": 82.75}, "sites": [["C", "2i", -0.003, 0.3657, 0.2245], ["C", "2i", 0.0692, 0.7078, 0.289], ["C", "2i", 0.0693, 0.423, 0.6421], ["C", "2i", 0.1293, 0.4918, 0.1506], ["C", "2i", 0.1674, 0.6653, 0.1832], ["C", "2i", 0.2995, 0.8041, 0.1014], ["C", "2i", 0.4503, 0.9301, 0.5467], ["H", "2i", 0.0385, 0.7714, 0.7947], ["H", "2i", 0.0951, 0.8387, 0.3201], ["H", "2i", 0.1665, 0.3952, 0.5608], ["H", "2i", 0.2006, 0.6887, 0.6122], ["H", "2i", 0.2065, 0.4542, 0.0693], ["H", "2i", 0.4334, 0.9665, 0.2211], ["H", "2i", 0.4925, 0.9514, 0.913], ["O", "2i", 0.3115, 0.7923, 0.517], ["O", "2i", 0.2962, 0.777, 0.0035], ["O", "2i", 0.4895, 0.0405, 0.3576], ["N", "2i", 0.099, 0.5891, 0.6747], ["N", "2i", 0.4112, 0.9518, 0.1401]], "relaxed_in": "r²SCAN+rVV10", "starting_structure": "a measured one from the Crystallography Open Database"}, "ground_state": {"method": "r²SCAN+rVV10", "program": "dft", "energy_above_hull_meV_per_atom": 183, "magnetic_order": "none"}, "notes_on_the_results": {"notes": ["Electrons, whose edge lies at the zone-boundary point k = (0.5, 0.5, 0.5): 2.60 mₑ at 20° from [1−10], 3.89 at 18° from [110] and 210 normal to the ab plane, with a harmonic mean of 4.65. Their density-of-states mass, with all bands and valleys, is 4.64 mₑ. At the edge's own wavevector, the next band lies 0.19 eV higher. Among the states within 0.1 eV of the edge, that vertical distance falls to about 0.10 eV.", "Holes, whose edge lies at the zone-boundary point k = (0, 0.5, 0.5): 42.5 mₑ normal to the bc plane, 71 along b and 2200 normal to the ab plane, with a harmonic mean of 79. Their density-of-states mass, with all bands and valleys, is 19.9 mₑ. At the edge's own wavevector, the next band lies 0.46 eV lower. Among the states within 0.1 eV of the edge, that vertical distance falls to about 0.38 eV.", "The remaining notes are on the crystal's structure and ground state.", "Its volume ends 6% smaller than in the measured structure from which it began. The calculation leaves out thermal and zero-point expansion."], "on_the_method": {"known_error": "We have no test on crystals of molecules or on bands as narrow as its electrons' and holes', whose masses depend strongly on the functional, and whose real carriers often hop as small polarons."}}, "run_times": {"this_property": ["r²SCAN+rVV10 single point with band energies, 4 runs (38 atoms, 30 k-points): from 20 s (bands at 320 k-points) to 43 s (bands at 295 k-points) on 16 vCPUs (Intel Xeon), summing to 1.9 min.", "BoltzTraP2, band interpolation and Boltzmann transport (38 atoms, 4 bands, 346 irreducible k-points): 3 s on 4 vCPUs (AMD EPYC).", "Together these used 31 vCPU-minutes."]}}